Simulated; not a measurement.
{"what": "the O 1s and Zn 2p XPS lines at a defect", "defect": "interstitial H", "place": "0.1 Å into the amorphous InGaZnO₄ from interface 1, amorphous InGaZnO₄ under amorphous SiO₂", "stack": "amorphous SiO₂ on amorphous InGaZnO₄ (model 2)", "series": ["XPS lines: interstitial H in a stack of amorphous SiO₂ on amorphous InGaZnO₄ (model 2), by its depth at interface 1, amorphous InGaZnO₄ under amorphous SiO₂"], "model": "The clean cell has 245 atoms and is 11.0 × 11.0 Å in the plane. It repeats 14 Å of amorphous InGaZnO₄ and 13 Å of amorphous SiO₂, with no vacuum. The periodic stack has 14 Å of amorphous InGaZnO₄ and 13 Å of amorphous SiO₂, with two abrupt interfaces and no hydrogen. Both glasses were melted and quenched together, with walls to keep their cations from mixing, on the learned potential NEP89, and then annealed on the learned potential PET-MAD, while a restraint kept the layers from polarising along the normal. This one was chosen from 8 that r²SCAN relaxed, by their energies, gaps, built-in fields and odd coordinations. r²SCAN aged it by keeping whichever of 280 local disturbances lowered it, and relaxed its atoms and its period at a fixed area. It is one model of many possible local structures.", "method": "XPS binding energies by ΔSCF in VASP 6.6.1, with plane waves to 420 eV and PAW potentials, in the screened hybrid HSE06, the meta-GGA r²SCAN and the GGA PBEsol, each self-consistent. A binding energy is the total energy with one core electron taken from one atom, less the ground state's, with the atoms held. The valence electrons relax about the hole. The hole is spherical and has no spin, and the other core electrons are frozen, so there are no multiplets, spin–orbit splittings, satellites or widths. The structures were relaxed beforehand in our DFT code's HSE06. The runs have the one k-point (¼, ¼, ¼). The electron leaves the cell, and the hole's periodic images are removed by this study's own solution of Komsa and Pasquarello's model, with the layers' calculated optical permittivities. That leaves a lone hole at its nearest interface, with the thick layer on each side going on for ever, and with any layer of under 8.5 Å between them as it is. No layer has free carriers. The defect has the lowest form that a search found near its site, from starts that were built by rule or proposed by learned potentials. It's named as it was built, and its bonds show what it became. Only a few of the added and near atoms have a hole. Most near ones were picked for a bond to an added atom or for the largest change of their potential in our DFT code, so they aren't typical. Each charge has the spin that a search for lower electronic states found in our DFT code, and keeps it with the hole. Of the charges that stayed at the defect, those given are up to three that HSE06 has lowest as the Fermi level crosses the upper half of the gap of amorphous InGaZnO₄, with the one at its top, and the neutral one of a bare O vacancy. None under −4 was tried, and those over +4 only for some impurities and added protons. The defect's own images are removed by that model too, with static permittivities, and its cell is lined up with the clean stack at the far atoms. The PAW files are Ga_d, H, In_d, O, Si_GW and Zn. VASP's warning from BRMIX comes once, as a charged cell's run starts from neutral atoms' densities, and is harmless there. Where mixing didn't settle, a run went on by direct minimisation, and any error from FEXCP is that first try's.", "known_errors": "Against measurements, this study's HSE06 values (r²SCAN's at metals) were off on average by 0.32 eV (28.4%) in 55 shifts of atoms at interfaces or defects (with the right sign in 50 of the 51 of 0.3 eV or more), 0.33 eV (12.1%) in 16 shifts between layers (with the right sign in 16 of the 16 of 0.3 eV or more) and 0.42 eV (42% of a typical shift of 1 eV) in 38 lines counted from another element's or from a metal's Fermi level. Our marks are 25% with nine right signs in ten for each of the first two groups, and 0.5 eV for the third. By those, the first misses. Without GeO₂'s values, whose miss led us to change Ge's PAW file, the first group was 0.29 eV (26.6%) off, and the first misses. 49 more measured values have no calculated one. A measured peak's assignment to a bonding is itself often inferred, and some were measured on another shell, as Ga's and Ge's 3d. Of the shifts in the first two groups, O's 12 were 0.50 eV (32.1%) off. As a test of the frozen core, HSE06's shifts between gas molecules were set against all-electron ΔSCF in PySCF: O 1s was, on average over 15 shifts, 0.02 eV (1%) off; Zn 2p was, on average over 2 shifts, 0.07 eV (5%) too small. In r²SCAN, a cell of twice the area moved six shifts in three clean stacks by up to 0.04 eV (4% of a shift of 1 eV), and a 4 × 4 mesh of k-points by up to 0.01. A shift between two layers includes this model's interface dipole. Its error can only be judged from the band offsets, which have the functional's own error too. In our DFT code's HSE06 its barrier for holes from amorphous InGaZnO₄ into amorphous SiO₂, as a mean over its interfaces, is 0.48 eV (30%) under one laboratory's measurement. Over this study's defects the size checks average 0.02, 0.03 and 0.07 eV at charges 0, ±1 and ±2 (about 9, 3 and 6% of the initial-state changes), though far-reaching forms have none. At ±3 and ±4, where few have one, the correction for the defect's images averages 0.4 eV (25%). No higher charge has one, so those are the least sure. ", "conventions": "A shift is positive where the binding energy is higher, and counts from a layer's mean line in the clean stack: O 1s and Zn 2p from that of the amorphous InGaZnO₄. A mean line is that of the layer's regular inner atoms, with their mean initial state and the mean screening of up to three of them. A shift's initial-state part is that of the core's Kohn–Sham level in the ground state, and its final-state part is the rest, which comes from how the hole is screened. Each binding energy is calculated as a difference from the same line in a gas, and put on an absolute scale by the measured O 1s at 539.9 eV in H₂O (as given in Huang, J. Chem. Theory Comput., 20, 7990, 2024) and Zn 2p₃/₂ at 1029.1 eV in Zn (as given in J. Chem. Phys., 68, 696, 1978). A shift uses no measured value. The valence edge of amorphous InGaZnO₄ is its bulk's, at the layer's middle in the clean stack, in each functional's own bands, and a crystal's includes spin–orbit coupling. Its distance from this cell's last filled level is our DFT code's, with r²SCAN's for PBEsol. A measurement from the Fermi level is higher by that level's height over the edge. An IAO charge is an atom's charge in our DFT code's intrinsic atomic orbitals, in HSE06, without the hole. Atoms keep their numbers in the clean stack. A depth counts from the plane that divides two layers, which an interface's own atoms can lie on either side of. Interface 1 is amorphous InGaZnO₄ under amorphous SiO₂. Interface 2 is amorphous InGaZnO₄ over amorphous SiO₂. Added atoms follow the last. A change is an atom's binding energy with the defect, less its own in the clean stack. Places in Å count from the defect's centre, with z across the layers. A size check is what a cell of twice the area, relaxed again, would add to a line's initial-state part, going by the potential at that atom in our DFT code's HSE06. The values don't include it.", "mean_lines_of_the_clean_stack": [{"line": "Zn 2p", "layer": "amorphous InGaZnO₄", "inner_atoms": 10, "of_which_a_hole_counts_in_the_mean": 3, "shift_eV": "the zero", "Zn 2p₃/₂ binding energy from the valence edge of amorphous InGaZnO₄, eV": {"HSE06": 1018.98, "r²SCAN": 1019.67, "PBEsol": 1019.78}, "standard_deviation_of_their_initial_state_shifts_in_PBEsol_eV": 0.25, "slope_of_the_layer's_initial_state_shifts_along_z_in_PBEsol_eV_per_nm": -0.07, "part of the line that is screening by the other layers, in the continuum model, eV": 0.05}, {"line": "O 1s", "layer": "amorphous InGaZnO₄", "inner_atoms": 46, "of_which_a_hole_counts_in_the_mean": 3, "shift_eV": "the zero", "O 1s binding energy from the valence edge of amorphous InGaZnO₄, eV": {"HSE06": 527.93, "r²SCAN": 528.75, "PBEsol": 529.07}, "standard_deviation_of_their_initial_state_shifts_in_PBEsol_eV": 0.33, "slope_of_the_layer's_initial_state_shifts_along_z_in_PBEsol_eV_per_nm": -0.07, "part of the line that is screening by the other layers, in the continuum model, eV": 0.04}, {"line": "O 1s", "layer": "amorphous SiO₂", "inner_atoms": 34, "of_which_a_hole_counts_in_the_mean": 3, "shift_eV": {"HSE06": 1.82, "r²SCAN": 1.83, "PBEsol": 1.73}, "O 1s binding energy from the valence edge of amorphous InGaZnO₄, eV": {"HSE06": 529.75, "r²SCAN": 530.58, "PBEsol": 530.8}, "standard_deviation_of_their_initial_state_shifts_in_PBEsol_eV": 0.21, "slope_of_the_layer's_initial_state_shifts_along_z_in_PBEsol_eV_per_nm": -0.48, "part of the line that is screening by the other layers, in the continuum model, eV": -0.09}], "the_same_atoms_in_the_clean_stack": [{"atom": "O76", "place": "1.2 Å into the amorphous InGaZnO₄ from interface 1", "bonds_angstrom": {"Zn58": 1.871, "Zn56": 1.887, "In24": 2.069}, "bond_angles_degrees": [103, 120, 121], "iao_charge": -1.17, "O 1s shift, eV": {"HSE06": -0.52, "r²SCAN": -0.48, "PBEsol": -0.44}, "parts_of_PBEsol's_shift_eV": {"initial_state": -0.55, "final_state": 0.11}}, {"atom": "Zn56", "place": "2.1 Å into the amorphous InGaZnO₄ from interface 1", "bonds_angstrom": {"O76": 1.887, "O131": 1.991, "O233": 2.109, "O86": 2.112}, "iao_charge": 1.52, "Zn 2p shift, eV": {"HSE06": 0.52, "r²SCAN": 0.49, "PBEsol": 0.46}, "parts_of_PBEsol's_shift_eV": {"initial_state": 0.33, "final_state": 0.13}}], "with_the_defect": [{"charge": "+1", "net_spin_moment_mu_B": 0, "Fermi levels at which our DFT code's HSE06 has it lowest of the charges that stayed at the defect, in eV over the valence edge of amorphous InGaZnO₄ where that layer comes nearest, in a gap of 2.62 eV": [0.0, 2.62], "place": "0.1 Å into the amorphous InGaZnO₄ from interface 1", "new_bonds_angstrom": {"O76–H246": 0.97}, "atoms_with_a_hole": [{"atom": "O76", "which": "bonded to the added H", "place": "1.0 Å into the amorphous InGaZnO₄ from interface 1", "bonds_angstrom": {"H246": 0.97, "Zn58": 1.988, "Zn56": 2.024, "In24": 2.283}, "iao_charge": -0.96, "O 1s shift, eV": {"HSE06": 2.71, "r²SCAN": 2.67, "PBEsol": 2.45}, "parts_of_PBEsol's_shift_eV": {"initial_state": 1.64, "final_state": 0.81}, "change_eV": {"HSE06": 3.23, "r²SCAN": 3.15, "PBEsol": 2.89}, "parts_of_PBEsol's_change_eV": {"initial_state": 2.19, "final_state": 0.7}, "size_check_eV": 0.0}, {"atom": "Zn56", "which": "2.5 Å from the defect's centre", "place": "2.1 Å into the amorphous InGaZnO₄ from interface 1", "bonds_angstrom": {"O131": 1.972, "O76": 2.024, "O86": 2.038, "O233": 2.057}, "iao_charge": 1.53, "Zn 2p shift, eV": {"HSE06": 1.47, "r²SCAN": 1.39, "PBEsol": 1.27}, "parts_of_PBEsol's_shift_eV": {"initial_state": 1.07, "final_state": 0.2}, "change_eV": {"HSE06": 0.95, "r²SCAN": 0.9, "PBEsol": 0.82}, "parts_of_PBEsol's_change_eV": {"initial_state": 0.74, "final_state": 0.08}, "size_check_eV": 0.01}], "near_atoms_angstrom": {"H246": [0.0, 0.0, 0.0], "O76": [0.25, 0.19, -0.92], "O204": [-0.69, -0.99, 1.76], "Zn58": [2.03, 1.06, -0.72], "Zn56": [-0.03, -1.49, -2.0], "Si157": [-1.39, -2.02, 0.68], "O233": [-0.2, -2.61, -0.28], "O79": [-2.29, 1.46, -0.08], "In24": [-0.9, 2.01, -1.68], "O186": [-2.45, -1.37, -0.37], "O180": [2.62, 0.47, 1.16], "O99": [0.77, 2.92, -0.6], "O210": [-1.7, 1.16, 2.61], "Si164": [-1.13, -0.24, 3.16], "Si174": [-2.36, 2.03, 1.44], "O77": [-0.15, 0.97, -3.49], "O113": [3.41, -0.32, -1.66]}, "PBEsol's initial-state changes of the near atoms' lines, with no hole, eV": {"O76 1s": 2.19, "O204 1s": 0.75, "Zn58 2p": 0.7, "Zn56 2p": 0.74, "Si157 2p": 0.46, "O233 1s": 0.51, "O79 1s": 0.5, "In24 3d": 0.73, "O186 1s": 0.41, "O180 1s": 0.49, "O99 1s": 0.61, "O210 1s": 0.48, "Si164 2p": 0.52, "Si174 2p": 0.4, "O77 1s": 0.64, "O113 1s": 0.38}}], "agreement_of_the_functionals_on_the_changes": {"margin": 0.1, "all methods": {"on_each_atom's_sign": {"agree": 2, "disagree": 0}, "on_each_pair's_order": {"agree": 1, "disagree": 0}}, "r²SCAN against HSE06": {"on_each_atom's_sign": {"agree": 2, "disagree": 0}, "on_each_pair's_order": {"agree": 1, "disagree": 0}, "mean_difference": -0.065, "mean_absolute_difference_as_percent_of_the_mean_size": 3.1, "mean_absolute_difference_in_changes_between_atoms_as_percent_of_their_mean_size": 1.3}, "PBEsol against HSE06": {"on_each_atom's_sign": {"agree": 2, "disagree": 0}, "on_each_pair's_order": {"agree": 1, "disagree": 0}, "mean_difference": -0.235, "mean_absolute_difference_as_percent_of_the_mean_size": 11.2, "mean_absolute_difference_in_changes_between_atoms_as_percent_of_their_mean_size": 9.2}}, "median minutes for one hole on 32 CPUs, with each functional starting from the last one's orbitals": {"PBEsol": 5.8, "r²SCAN": 6.2, "HSE06": 66.1}, "run_times": ["single points of the ground state in VASP, in PBEsol, then r²SCAN, then HSE06, 2 runs (245 to 246 atoms): 4,567 to 7,456 s each on 32 vCPUs (AMD EPYC).", "single points with a core hole in VASP, in PBEsol, then r²SCAN, then HSE06, 13 runs (245 to 246 atoms): 3,062 to 6,120 s each on 32 vCPUs (AMD EPYC, Intel Xeon)."]}